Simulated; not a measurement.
{"formula": "RhSbSe", "space_group": "P2_13", "property": "point defect", "of": {"defect": "As on Se's site"}, "method": {"name": "r²SCAN supercell at one k-point, searched from several starting structures in PBEsol, corrected for its size, and set against HSE06's band edges", "program": "VASP 6.6.1, with our DFT code for the band edges and the permittivity, and pydefect 0.10.1 for the correction", "known_error": "Twenty-four acceptors' levels were 0.26 eV from measured ones on average, and mostly too deep; formation energies were 0.5 eV off for Schottky and Frenkel pairs, nearly all in halides, and a like calculation of neutral oxygen vacancies was 0.8 eV off."}, "notes": ["Charges from +1 to −1 were calculated, in a supercell of 48 atoms whose images lie 10.8 Å apart. There, at one mean-value k-point, away from Γ, VASP relaxed eight defect structures with PBEsol, and then, with r²SCAN, the best at each charge that the defect held. A relaxation stops, often at its first step in the second functional, once it is predicted to gain under 4 meV more in the first or 8 meV in the second, and that gain is counted. One that runs out of steps may have up to 50 meV left. The size correction (after Kumagai and Oba) uses a static permittivity of 25.", "This method can miss carriers that trap themselves on low-spin Co in its oxides, so it may miss one on Rh here, and a shallow level may in truth be deep.", "Only the nearest neighbours are listed, so longer bonds may be left out."], "caution": "The crystal's structure or ground state is in some doubt; see the notes after the results.", "values": {"host_band_gap_eV": 1.19, "stable_charges": [0, -1], "transition_levels": [{"charges": "0/-1", "above_valence_band_eV": 0.01, "below_conduction_band_eV": 1.18, "kind": "shallow acceptor"}], "formation_energy_with_fermi_level_at_valence_band_top_eV": {"0": 1.07, "-1": 1.08}, "formation_energy_with_fermi_level_in_mid_gap_eV": 0.49, "growth_for_these_energies": {"favours_the_defect": "most", "chemical_potentials_from_elements_at_0_K_eV": {"As": -0.31, "Se": -0.54}, "in_equilibrium_with": ["solid RhSbAs from the Materials Project"]}}, "structure": {"cell": {"a": 6.224}, "sites": [["Rh", "4a", 0.2539, 0.2539, 0.2539], ["Sb", "4a", 0.6271, 0.6271, 0.6271], ["Se", "4a", 0.8713, 0.8713, 0.8713]], "relaxed_in": "r²SCAN", "starting_structure": "a calculated one from the Materials Project"}, "ground_state": {"method": "r²SCAN", "program": "our DFT code", "energy_above_hull_meV_per_atom": 0, "magnetic_order": "none"}, "notes_on_the_results": {"notes": ["Aligned by the mean electrostatic potential, HSE06's valence-band top lies 0.24 eV below r²SCAN's, and its conduction-band bottom 0.07 eV above r²SCAN's, whose gap is 0.89 eV with the supercell's settings. These values leave out spin–orbit coupling, which narrows the ground state's gap by 0.05 eV. Unless it is said below, a deep level stays put while those edges move, so its depth changes by that edge's shift.", "The level (0/−1) is shallow: no deeper state of its hole was found by a search that began in PBEsol, and a hydrogen-like model with a calculated band mass of 0.37 free-electron masses binds it by under 0.01 eV.", "At a charge of −1, it has 3 Rh at 2.54 Å and 1 Sb at 2.61 Å, where Se had 3 Rh at 2.57 Å and 1 Sb at 2.63 Å.", "With the Fermi level less than 0.11 eV below the conduction-band bottom its energy is below zero, so it would form until it had pushed the Fermi level back.", "The remaining notes are on the crystal's structure and ground state.", "Without spin–orbit coupling, a narrow gap in r²SCAN of a compound of Sb, Te, Hg or Tl can be too wide as well as too narrow."]}, "run_times": {"this_property": ["Our DFT code, HSE06 single point with band energies (12 atoms, 54 k-points, bands at 5 k-points): 1.7 min on 16 vCPUs (AMD EPYC).", "Our DFT code, HSE06 single point (12 atoms, 54 k-points): 33 s on 16 vCPUs (AMD EPYC).", "Our DFT code, r²SCAN single point with band energies (12 atoms, 5×5×5 k-mesh, bands at 4 k-points): 10 s on 4 vCPUs (AMD EPYC).", "Our DFT code, r²SCAN DFPT Γ-point phonons, permittivity and Born charges with their ground state (12 atoms, 5×5×5 k-mesh, further k-points of its own for the field's response): 73 s on 16 vCPUs (AMD EPYC).", "pydefect, finite-size charge corrections, 7 runs: 2 s each on 4 vCPUs (Intel Xeon), summing to 14 s.", "Its runs, timed or not, include those on the perfect crystal, and any on an element, but not those behind its hull of competing phases."]}}